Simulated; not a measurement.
{"formula": "KOsONCl5", "space_group": "P2_1/m", "property": "orbital make-up of the electronic states", "method": {"name": "r²SCAN+rVV10, with Löwdin's projections of the states", "program": "our DFT code", "known_error": "In our tests on 61 crystals, our DFT code and VASP agreed within 0.05 eV on a centre and 1 point on a share nine times in ten, but another choice of orbitals often changes a share by 10 to 60% of itself, and typically moves a centre by 0.1 eV, or by 0.3 for an early metal's d and 0.7 for a metal's p."}, "notes": ["Our DFT code projects the states on free atoms' orbitals, made orthogonal by Löwdin's method, and our own script averages over energy, so counts and shares are approximate.", "A shell's centre is the mean energy of the middle 80% of its filled states, over all its element's atoms, and its marks are the means around their 10% and 90% points. Its count includes its share of the bonds, so a formally empty shell has one too.", "What a shell has below the lowest energy that is counted, as in the 2s bands of N, O and F, is left out, so its count can be short.", "Energies are from the valence-band top, and states are counted down to −12 eV, or −17 for K 3p. A shell may have gaps between its marks, so its centre is a mean and needn't be a level. Weight in a distant band can pull a mark far out, and the centre too.", "The shares of the highest filled and the lowest empty state are means over any states that are degenerate with them. Those within 0.3 eV can differ, since a flatter band nearby can outweigh that state.", "The rest of the states lies in shells that aren't named, such as most elements' outer s, or in no orbital, as between the atoms. Most metals' empty p shells aren't projected on, so their neighbours' counts and shares take in part of that weight.", "These states are calculated without spin–orbit coupling, which would split Os 5d.", "The remaining notes are on the crystal's structure and ground state.", "Without a U, the gap in r²SCAN+rVV10 of a compound with moments on an open d shell can be several times too narrow.", "The magnetic orders were compared without spin–orbit coupling, which is strong on Os, and can change which is lowest.", "r²SCAN+rVV10 can choose the wrong magnetic order, or give one to a crystal that really has none."], "values": {"filled_shells": {"K 3p": {"electrons_per_atom": 6.0, "centre_eV": -11.83, "lower_mark_eV": -11.9, "upper_mark_eV": -11.8}, "Os 5d": {"electrons_per_atom": 5.7, "centre_eV": -3.36, "lower_mark_eV": -5.9, "upper_mark_eV": -0.4}, "O 2p": {"electrons_per_atom": 3.9, "centre_eV": -6.68, "lower_mark_eV": -8.7, "upper_mark_eV": -1.3}, "N 2p": {"electrons_per_atom": 2.6, "centre_eV": -7.64, "lower_mark_eV": -8.5, "upper_mark_eV": -2.8}, "Cl 3p": {"electrons_per_atom": 5.4, "centre_eV": -1.92, "lower_mark_eV": -4.2, "upper_mark_eV": -0.4}}, "shares_within_0.3_eV_of_the_valence_band_top_percent": {"Cl 3p": 71, "Os 5d": 20, "O 2p": 5, "N 2p": 3, "the rest": 1}, "shares_within_0.3_eV_of_the_conduction_band_bottom_percent": {"Os 5d": 60, "Cl 3p": 38, "the rest": 2}, "shares_of_the_highest_filled_state_percent": {"Cl 3p": 61, "Os 5d": 35, "O 2p": 2, "N 2p": 1, "the rest": 1}, "shares_of_the_lowest_empty_state_percent": {"Os 5d": 60, "Cl 3p": 38, "the rest": 2}}, "structure": {"cell": {"a": 5.763, "b": 6.783, "c": 11.186, "beta": 100.55}, "sites": [["K", "2e", 0.2314, 0.25, 0.4112], ["Os", "2e", 0.0556, 0.25, 0.7705], ["O", "2e", 0.4386, 0.25, 0.9774], ["N", "2e", 0.2842, 0.25, 0.8972], ["Cl", "2e", 0.7555, 0.25, 0.5935], ["Cl", "4f", 0.1594, 0.5049, 0.1544], ["Cl", "4f", 0.2397, 0.007, 0.6705]], "relaxed_in": "r²SCAN+rVV10", "starting_structure": "a calculated one from the Open Quantum Materials Database"}, "ground_state": {"method": "r²SCAN+rVV10", "program": "our DFT code", "energy_above_hull_meV_per_atom": 17, "magnetic_order": "antiferromagnetic"}, "notes_on_the_results": {"notes": ["The highest energy at which K 3p holds most of the states is −11.79 eV, and the next band begins 3.00 eV above that.", "The remaining notes are on the crystal's structure and ground state.", "Started from a learned potential's guess instead, DFT relaxes the crystal into another form, with space group P2_1/m and 24.91 Å³ per atom, which is 4 meV per atom lower."]}, "run_times": {"this_property": ["Our DFT code, r²SCAN+rVV10 single point with density of states (36 atoms, 45 k-points, 200-point k-mesh for the density of states, spin-polarised): 18 min on 16 vCPUs (Intel Xeon)."]}}